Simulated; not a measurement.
{"formula": "CaAu6Si2", "space_group": "P4/mmm", "property": "relaxed structure and formation energy", "method": {"name": "r²SCAN", "program": "dft", "known_error": "On alloys and other crystals with few anions or none in our tests, it missed measured formation enthalpies by 0.05 eV per atom and volumes by 1.5% on average. Its competing phases and elements may have used one too. Put on one zero, their energies agreed within 0.13 meV per atom in nine of ten, but about one magnetic run in fifty ended in another state."}, "notes": ["A learned potential took the relaxation's first steps, and DFT finished it. No distortion of lower symmetry was looked for, except any that an order of spins or orbitals brings, so the crystal may be unstable against one.", "The values with spin–orbit coupling rest on a further run, with no atom moved. All the others leave it out.", "The hull is built from a list of measured and predicted phases of these elements, in the same method. Most of those were relaxed by a learned potential and then loosely by DFT, which in a few left the potential's cell as it was.", "In our tests the cohesive energies of 22 transition metals missed by 0.4 eV per atom on average, and a compound carries its elements' errors in proportion.", "The states at the Fermi level are averaged over about 0.1 eV.", "A label such as Au1 counts that element's sites, in the structure's order.", "The formation energy is relative to fcc Ca, fcc Au and diamond Si.", "Our list of phases has no other structure of this formula, so none was compared."], "structure": {"cell": {"a": 4.417, "c": 8.469}, "sites": [["Ca", "1a", 0, 0, 0], ["Au", "1b", 0, 0, 0.5], ["Au", "1d", 0.5, 0.5, 0.5], ["Au", "4i", 0, 0.5, 0.272], ["Si", "2h", 0.5, 0.5, 0.1397]], "relaxed_in": "r²SCAN", "before_relaxation": {"source": "a calculated one from the Alexandria database", "space_group": "P4/mmm", "cell": {"a": 4.462, "c": 8.518}, "sites": [["Ca", "1a", 0, 0, 0], ["Au", "1b", 0, 0, 0.5], ["Au", "1d", 0.5, 0.5, 0.5], ["Au", "4i", 0, 0.5, 0.2717], ["Si", "2h", 0.5, 0.5, 0.1384]]}}, "values": {"formation_energy_eV_per_atom": -0.321, "energy_above_hull_meV_per_atom": 2, "cohesive_energy_eV_per_atom": 3.87, "band_gap_eV": 0.0, "states_at_fermi_level_per_eV_per_atom": 0.28, "unenhanced_sommerfeld_coefficient_mJ_per_K2_per_mol_of_atoms": 0.66, "density_g_per_cm3": 12.85, "volume_Å3_per_atom": 18.36, "magnetic_order": "none", "formation_energy_with_spin_orbit_eV_per_atom": -0.326, "band_gap_with_spin_orbit_eV": 0.0, "states_at_fermi_level_with_spin_orbit_per_eV_per_atom": 0.3, "dimensions_of_bonding": 3, "is_polar": false, "nearest_neighbours_Å": {"Si–Si": 2.37, "Au–Si": 2.48, "Au–Au": 2.93, "Ca–Au": 3.19}, "neighbours": {"Ca": "8 Au at 3.19 Å and 8 Si at 3.34 Å", "Au1": "12 Au (8 at 2.93 and 4 at 3.12 Å) [cuboctahedron]", "Au2": "12 Au (8 at 2.93 and 4 at 3.12 Å) and 2 Si at 3.05 Å", "Au3": "2 Si at 2.48 Å (126° apart), 8 Au (4 at 2.93 and 4 at 3.12 Å) and 2 Ca at 3.19 Å", "Si": "1 Si at 2.37 Å, 5 Au (4 at 2.48 and 1 at 3.05 Å) and 4 Ca at 3.34 Å"}, "lowest_mixture_of_other_formulas": [{"formula": "CaAu4Si2", "space_group": "Cmmm", "share_of_atoms": 0.778, "formation_energy_eV_per_atom": -0.415, "structure_is_from": "Alexandria"}, {"formula": "Au", "share_of_atoms": 0.222}], "energy_above_that_mixture_meV_per_atom": 2}, "notes_on_the_results": {"notes": ["The relaxed crystal is itself among the listed phases, one from Alexandria.", "No lower state came from starting with parallel spins."]}, "run_times": {"relaxation_and_ground_state": ["The learned potential PET-MAD, first guess at the structure, which DFT may not use (9 atoms): 12 s on 4 vCPUs (AMD EPYC).", "r²SCAN single point, 5 runs (9 atoms): from 10 s (75 k-points, spin-polarised) to 18 s (512 k-points) on 4 vCPUs (AMD EPYC), summing to 69 s.", "r²SCAN relaxation (9 atoms, 216 k-points, 6 steps): 20 s on 4 vCPUs (AMD EPYC).", "r²SCAN relaxation (9 atoms, 512 k-points, 6 steps): 18 s on 16 vCPUs (AMD EPYC).", "r²SCAN single point with band energies (9 atoms, 294 k-points, bands at 144 k-points): 14 s on 16 vCPUs (AMD EPYC).", "r²SCAN single point with density of states (9 atoms, 128 k-points, 1,024-point k-mesh for the density of states): 20 s on 4 vCPUs (AMD EPYC).", "r²SCAN+SOC single point with density of states (9 atoms, 128 k-points, 1,024-point k-mesh for the density of states): 22 s on 16 vCPUs (AMD EPYC).", "Together these used 22 vCPU-minutes."]}}